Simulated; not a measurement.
{"formula": "LaMgPd4Zn2", "space_group": "R-3m", "property": "orbital make-up of the electronic states", "method": {"name": "r²SCAN, with Löwdin's projections of the states", "program": "our DFT code", "known_error": "In our tests on 61 crystals, our DFT code and VASP agreed within 0.05 eV on a centre and 1 point on a share nine times in ten, but another choice of orbitals often changes a share by 10 to 60% of itself, and typically moves a centre by 0.1 eV, or by 0.3 for an early metal's d and 0.7 for a metal's p."}, "notes": ["Our DFT code projects the states on free atoms' orbitals, made orthogonal by Löwdin's method, and our own script averages over energy, so counts and shares are approximate.", "A shell's centre is the mean energy of the middle 80% of its filled states, over all its element's atoms, and its marks are the means around their 10% and 90% points. Its count includes its share of the bonds, so a formally empty shell has one too.", "In our tests against measurement (in arXiv:1505.05245 and arXiv:2007.11150), r²SCAN put the d states of Zn and Cd 1.6 to 3.2 eV too high.", "Energies are from the Fermi level, and states are counted down to −12 eV, or −17 for La 5d and Zn 3d. A shell may have gaps between its marks, so its centre is a mean and needn't be a level. Weight in a distant band can pull a mark far out, and the centre too.", "Densities of states are of both spins, and are converged to about 5%, except beside narrow peaks and in dips. Those at the Fermi level are averaged over about 0.1 eV, so beside a steep edge they take in its tail.", "The d shell of La is wide enough to take in part of the neighbours' states, so its weight in the filled states and at the Fermi level can be too high.", "The f shell of La is empty in the free atom, so its count is mixed in from other states, and its weight in the filled states and at the Fermi level depends much on the projection."], "caution": "Some of these results are doubtful; see the notes after them.", "structure": {"cell": {"a": 4.327, "c": 26.119}, "sites": [["La", "3a", 0, 0, 0], ["Mg", "3b", 0, 0, 0.5], ["Pd", "6c", 0, 0, 0.129], ["Pd", "6c", 0, 0, 0.4015], ["Zn", "6c", 0, 0, 0.2357]], "relaxed_in": "r²SCAN", "starting_structure": "a calculated one from the Alexandria database"}, "values": {"filled_shells": {"La 5d": {"electrons_per_atom": 2.1, "centre_eV": -2.33, "lower_mark_eV": -5.0, "upper_mark_eV": -0.2}, "La 4f": {"electrons_per_atom": 0.2, "centre_eV": -2.14, "lower_mark_eV": -4.2, "upper_mark_eV": -0.2}, "Pd 4d": {"electrons_per_atom": 9.5, "centre_eV": -3.27, "lower_mark_eV": -4.7, "upper_mark_eV": -2.1}, "Zn 3d": {"electrons_per_atom": 10.0, "centre_eV": -7.34, "lower_mark_eV": -7.5, "upper_mark_eV": -6.9}}, "states_at_the_fermi_level_per_eV_per_atom": 0.47, "mean_states_per_eV_per_atom_in_ranges_from_the_fermi_level": {"−1.5 to 0 eV": 0.32, "−0.3 to 0 eV": 0.41, "0 to 0.3 eV": 0.51, "0 to 1.5 eV": 0.5}, "shares_at_the_fermi_level_percent": {"La 5d": 27, "Pd 4d": 18, "La 4f": 3, "the rest": 53}, "states_at_the_fermi_level_per_eV_per_atom_of_its_element": {"La 5d": 1.0, "La 4f": 0.1, "Pd 4d": 0.17, "Zn 3d": 0.009}}, "ground_state": {"method": "r²SCAN", "program": "our DFT code", "energy_above_hull_meV_per_atom": 63, "magnetic_order": "none"}, "notes_on_the_results": {"notes": ["Within 1.5 eV of the Fermi level the density of states, per eV and atom and averaged over about 0.1 eV, is highest (0.57) at +1.00 eV. Within 1.5 eV of the Fermi level it is lowest (0.23) at −0.80 eV.", "The rest of the states lies in shells that aren't named, such as most elements' outer s, or in no orbital, as between the atoms. At the Fermi level it is so large that the named shells are a poor description. Most metals' empty p shells aren't projected on, so their neighbours' counts and shares take in part of that weight."]}, "run_times": {"this_property": ["Our DFT code, r²SCAN single point with density of states (8 atoms, 10×10×10 k-mesh, 18×18×18 k-mesh for the density of states): 30 s on 16 vCPUs (AMD EPYC)."]}}